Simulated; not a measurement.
{"formula": "AgNiF3", "space_group": "Pm-3m", "property": "Bader charges", "method": {"name": "r²SCAN+U (U = 2.4 eV on Ni), with Bader's analysis of the density", "program": "our DFT code", "known_error": "In our tests on over 100 crystals, our DFT code's and VASP's mean charges of an element differed by 0.01 e in the median, and by about 0.3 e at most, in perchlorates, where our DFT code's match a calculation with all the electrons."}, "notes": ["A Bader charge is not an oxidation state: in a salt it's usually smaller, and in an alloy it also counts how the atoms share the space.", "Our own script averages the atoms' charges, and gives any maximum of the density on a bond between two like atoms of a non-metal or metalloid to those atoms.", "The remaining notes are on the crystal's structure and ground state.", "In our tests on five chlorides and bromides, the gap in r²SCAN with a U was up to 1.5 eV too narrow. We have tested no fluoride, whose gap may be several eV too narrow.", "r²SCAN+U can choose the wrong magnetic order, or give one to a crystal that really has none."], "caution": "The crystal's structure or ground state is in some doubt; see the notes after the results.", "structure": {"cell": {"a": 3.948}, "sites": [["Ag", "1a", 0, 0, 0], ["Ni", "1b", 0.5, 0.5, 0.5], ["F", "3c", 0, 0.5, 0.5]], "relaxed_in": "r²SCAN+U (U = 2.4 eV on Ni)", "starting_structure": "a calculated one from the Alexandria database"}, "values": {"mean_charges_e": {"Ag": 0.82, "Ni": 1.5, "F": -0.77}, "mean_basin_volumes_Å3": {"Ag": 18.6, "Ni": 8.1, "F": 11.6}}, "ground_state": {"method": "r²SCAN+U", "program": "our DFT code", "energy_above_hull_meV_per_atom": 27, "magnetic_order": "antiferromagnetic"}, "notes_on_the_results": {"notes": ["The remaining notes are on the crystal's structure and ground state.", "The crystal lies 27 meV per atom above another structure of this formula, one from our own calculations in space group Pnma."]}, "run_times": {"this_property": ["Our DFT code, r²SCAN+U single point with Bader charges (10 atoms, 7×7×7 k-mesh, spin-polarised): 20 s on 4 vCPUs (AMD EPYC)."]}}